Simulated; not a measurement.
{"property": "capture of carriers at a defect's level", "host": "α-Al₂O₃", "formula": "Al2O3", "space_group": "R-3c", "defect": "N on a site of O next to a vacancy of Al", "symbol": "N_O–v_Al", "level": "(+3/+2)", "series": ["Capture at the levels of N_O–v_Al in α-Al₂O₃", "Capture at the (+3/+2) level of N_O in α-Al₂O₃, alone and with a neighbouring defect", "Capture at the (+3/+2) level of v_Al in α-Al₂O₃, alone and with a neighbouring defect"], "method": "Every value is calculated by DFT, and not measured, in our plane-wave PAW DFT code. Each is under its method's name: the screened hybrid HSE06; DD-r²SCAN, which is r²SCAN with a share of 1/ε∞ = 0.322 of unscreened exact exchange; the middle-range hybrid HISS; or plain r²SCAN, whose gap is too narrow. The cell has 190 sites, on r²SCAN's lattice, with one mean-value k-point and smooth cutoffs centred on 510 eV (HSE06 and HISS) and 540 eV (DD-r²SCAN and r²SCAN). Each charge's start came from a search of many sites, shapes and spins in r²SCAN and HSE06, on an earlier build. HSE06 relaxed those starts. To find two states that a downhill path joins, one charge's structure is then given the other charge and relaxed. Each method relaxed both states at those spins, and followed each along the line through the minima, with closed shells kept unpolarised. Lower electronic states were searched for at both minima's structures, and not at the other points. The points take a looser SCF tolerance than the default, which moved a test's energy by under 0.2 meV. Where the carrier leaves its orbital on the defect, the difference of the two curves is extended as a straight line. Levels have Kumagai and Oba's correction (Phys. Rev. B 89, 195205), and count from that method's own band edges. The ions beyond the cell are added, as a second vibration that a point charge displaces, to the relaxation energies, Huang–Rhys factors, light, barriers and cross-sections. Cross-sections follow Alkauskas, Yan and Van de Walle (Phys. Rev. B 90, 075202), on each method's anharmonic curves. All take HSE06's electron–phonon coupling with the bands within 26 meV of the edge, uncorrected for the cell's charge, and a point charge's Sommerfeld factor at HSE06's harmonic mean mass. That analysis is by our own code. There is no spin–orbit coupling, dispersion term, vibrational entropy or narrowing of the gap by vibrations.", "lab_check": {"result": "This kind missed most of the marks that were set before it was compared with measurements. Only its levels passed. The figures are HSE06's, mostly for Si, Ge and GaN, and no gate oxide or silicon nitride was checked.", "levels": "Passed in HSE06 and DD-r²SCAN, and missed in the other two. 55 of 57 were found, and missed by 0.13 eV on average (10% of the gap), and by up to 0.67. DD-r²SCAN's missed by 0.13, HISS's by 0.18 and r²SCAN's by 0.28. Differences within a host missed by 0.14 eV, which is 90% of their mean size, though those over 0.2 eV had the right sign in 93% of pairs. The only three in oxides (Ga₂O₃ and ZnO) were all about 0.4 eV too shallow (34 to 71% of their depth). HSE06's gaps of GaN and AlN are 8% too narrow, and the other hybrids' 5 to 16% too wide. Oxides' gaps may be further off.", "relaxation_energies": "Missed. 20 were too large by 0.17 eV on average (53% of the measured mean), as an offset and not a factor, and the other hybrids' were larger still. In GaN about 0.07 eV of that comes from how the measured ones are defined. Changes within a host were good to 28%, and those over 0.1 eV had the right sign in 96% of pairs. Ten phonon energies were 37% too low, largely as they leave out the ions beyond the cell.", "light": "Missed. All 16 energies were too low, by 0.45 eV on average (17%; DD-r²SCAN's missed by 12% and HISS's by 11%) and by up to 1.3 in ZnO, though changes over 0.2 eV within a host all had the right sign. Ten widths in GaN were within 11% on average, but their order was unreliable.", "cross_sections": "Missed badly. 30 of 44 got a value. The 16 that release under three times their relaxation energy were off by a median factor of 10, and by up to 10⁵. The other 14 were off by a median factor of about 6,000, and by up to 10¹⁰ or more, nearly all too low, as were all 7 at attractive centres.", "barriers": "Missed. The cross-sections' own had a value for only 11, which missed by 0.02 eV on average, or as much as their size. Of the 16 classical barriers on the curves, 8 were under 0.1 eV, and the rest were 0.12 to 2.3 eV. So a high barrier or a small cross-section here doesn't show that the real capture is slow."}, "known_error": "A random sample, of 69 levels of 25 defects, was repeated in HSE06 in a cell about twice as large, at one k-point. In gaps over 2 eV the levels moved by 0.3% of the gap on average, the relaxation energies by 1.5% of their mean and the barriers by 5% of theirs. In narrower gaps those were 1.3%, 7% and 27%, the last mostly in a few cases. Cross-sections typically moved under twofold, but at worst by over 10⁵ (in Ge). By the later, fuller set of those repeats, about one in nine distances between the minima, and one in seven Huang–Rhys factors, moved by 10% or more. Searching 26 crossings in all coordinates changed their barriers by about 20% of their mean, and lowered 5 by over 0.1 eV. In a small cell, VASP's HSE06 repeated 172 sums of the two relaxation energies to 0.3% of their mean in the wider gaps, and to 0.5% in the narrower. In one more it ended in another electronic state, and was 55% higher. A barrier that rests on an extended curve is rough. Searching 61 defects again, with three times the random moves, found a lower state at 7 of their 183 stable charges (4%).", "definitions": "Q is the mass-weighted distance along the straight line from the higher charge's minimum (x = 0) to the lower's (x = 1). A charge's relaxation energy is its energy at the other's structure above its own minimum. Its phonon energy is from the cell's curvature along Q about that minimum, and its Huang–Rhys factor counts the phonons in its relaxation. A barrier on the curves is the least classical energy at which the two states meet, with the carrier at its band's edge. Tunnelling or a crossing off the line can make a real activation energy far lower, and a repulsive centre's field adds to it. Marcus's is (released − λ)²/4λ, for the mean relaxation energy λ, where the two are within twofold. A capture is inverted if it releases more than the final charge's relaxation energy. Light's energies are vertical ones, between the level and that band's edge. They're given where they lie in the gap and both charges keep the carrier on the defect, and don't show that it glows. A width is at half height, for a Gaussian. It takes one vibration along the line for all those in the cell, and so is narrower than they would give wherever soft and stiff ones both take part. A cross-section is for direct capture by many phonons alone, into one final structure, and is the coefficient over √(3kT/m), with the density-of-states mass. It leaves out capture through excited or hydrogen-like states, other vibrations, Auger capture and light, so a real one can be far larger. The carrier is taken to be in its band, though many oxides trap holes by themselves. A host's atom between the sites, with an empty site beside it, has sometimes just swung aside by about 1 Å, with its bonds whole. A small v is a vacancy.", "notes_with_values_in_HSE06_unless_they_name_another_method": ["Some of these results are doubtful; see the notes after them."], "band_gap_eV": {"HSE06": 8.11, "DD-r²SCAN": 10.15, "HISS": 9.45, "r²SCAN": 7.15}, "level_above_valence_band_eV": {"HSE06": 0.81, "DD-r²SCAN": 1.87, "HISS": 1.31, "r²SCAN": 0.04}, "distance_between_the_minima_u½Å": {"HSE06": 1.95, "DD-r²SCAN": 2.39, "HISS": 2.36, "r²SCAN": 1.79}, "longest_move_of_an_atom_Å": {"HSE06": 0.29, "DD-r²SCAN": 0.4, "HISS": 0.39, "r²SCAN": 0.24}, "part_of_each_relaxation_energy_from_ions_beyond_the_cell_eV": 0.39, "states": [{"charge": 3, "net_spin_μB": 1, "structure_in_HSE06": "One N lies 0.96 Å from a 6-fold site of Al, with 2 O at 1.18 to 1.36 Å. A 4-fold site of O is empty, 1.36 Å from the N.", "relaxation_is_a_rough_one_from_an_extended_curve_in": "r²SCAN", "relaxation_energy_eV": {"HSE06": 1.34, "DD-r²SCAN": 1.68, "HISS": 1.67, "r²SCAN": 1.05}, "phonon_energy_meV": {"HSE06": 49, "DD-r²SCAN": 45, "HISS": 45, "r²SCAN": 44}, "Huang_Rhys_factor": {"HSE06": 23.0, "DD-r²SCAN": 32.0, "HISS": 32.0, "r²SCAN": 18.0}}, {"charge": 2, "net_spin_μB": 0, "structure_in_HSE06": "One N lies 0.95 Å from a 6-fold site of Al, with 2 O at 1.19 to 1.35 Å. A 4-fold site of O is empty, 1.46 Å from the N. Of the host's other atoms, these have drawn apart: Al–O from 1.86 to 2.67 Å and O–Al from 1.97 to 2.61 Å.", "relaxation_energy_eV": {"HSE06": 1.49, "DD-r²SCAN": 1.69, "HISS": 1.7, "r²SCAN": 1.23}, "phonon_energy_meV": {"HSE06": 51, "DD-r²SCAN": 46, "HISS": 47, "r²SCAN": 49}, "Huang_Rhys_factor": {"HSE06": 25.0, "DD-r²SCAN": 32.0, "HISS": 31.0, "r²SCAN": 21.0}}], "electron_capture": {"reaction": "N_O–v_Al(+3) + e⁻ → N_O–v_Al(+2)", "centre": "attractive", "energy_released_eV": {"HSE06": 7.3, "DD-r²SCAN": 8.28, "HISS": 8.13, "r²SCAN": 7.11}, "barrier_on_the_curves_eV": {"HSE06": "over 2.5", "DD-r²SCAN": "over 2.5", "HISS": "over 2.5", "r²SCAN": "over 2.5"}, "Marcus's_barrier_eV": {"HSE06": "over 2.5", "DD-r²SCAN": "over 2.5", "HISS": "over 2.5", "r²SCAN": "over 2.5"}, "emitted_light_eV": {"HSE06": 5.81, "DD-r²SCAN": 6.6, "HISS": 6.43, "r²SCAN": 5.88}, "its_width_at_0_K_eV": {"HSE06": 0.71, "DD-r²SCAN": 0.71, "HISS": 0.72, "r²SCAN": 0.68}, "absorbed_light_that_frees_the_carrier_eV": {"DD-r²SCAN": 9.96}, "doubts_on_the_cross_section": "In HSE06 the capture releases over three times its relaxation energy, where one vibration gives far too little, and other routes usually take over. An attractive centre often captures much faster through its hydrogen-like states.", "direct_multiphonon_cross_section_at_300_K_cm²": {"HSE06": "under 1e-24", "DD-r²SCAN": "under 1e-24", "HISS": "under 1e-24"}, "in_HSE06": {"coupling_eV_per_u½Å": 0.0021, "coupling_taken_at": "N_O–v_Al(+2)", "Sommerfeld_factor_at_300_K": 30.0}}, "hole_capture": {"reaction": "N_O–v_Al(+2) + h⁺ → N_O–v_Al(+3)", "centre": "repulsive", "energy_released_eV": {"HSE06": 0.81, "DD-r²SCAN": 1.87, "HISS": 1.31, "r²SCAN": 0.04}, "barrier_rests_on_an_extended_curve_in": "DD-r²SCAN and r²SCAN", "barrier_on_the_curves_eV": {"HSE06": 0.07, "DD-r²SCAN": 0.01, "HISS": 0.02}, "Marcus's_barrier_eV": {"HSE06": 0.07, "DD-r²SCAN": 0.01, "HISS": 0.02, "r²SCAN": 0.27}, "emitted_light_eV": {"DD-r²SCAN": 0.19}, "absorbed_light_that_frees_the_carrier_eV": {"HSE06": 2.31, "DD-r²SCAN": 3.55, "HISS": 3.01, "r²SCAN": 1.27}, "doubts_on_the_cross_section": "A point charge overstates the repulsion of so heavy or weakly screened a carrier.", "direct_multiphonon_cross_section_at_300_K_cm²": {"HSE06": 5.2e-22, "DD-r²SCAN": 4.8e-21, "HISS": 2.7e-21}, "its_range_among_the_hybrids_in_decades": 1.0, "in_HSE06": {"coupling_eV_per_u½Å": 0.0084, "coupling_taken_at": "N_O–v_Al(+3)", "Sommerfeld_factor_at_300_K": 5.9e-06, "coefficient_at_300_K_cm³_per_s": 4.1e-15, "cross_section_cm²": {"150 K": 1.1e-23, "450 K": 3.5e-21}, "its_activation_energy_near_300_K_eV": 0.13}}, "agreement_between_methods": {"the_level_lies": {"in the gap's lower half": "HSE06, DD-r²SCAN, HISS and r²SCAN"}, "the_lower_barrier_on_the_curves_is": {"the hole's": "HSE06, DD-r²SCAN, HISS and r²SCAN"}, "the_electron's_capture_is": {"inverted": "HSE06, DD-r²SCAN, HISS and r²SCAN"}, "the_hole's_capture_is": {"not inverted": "HSE06, HISS and r²SCAN", "inverted": "DD-r²SCAN"}, "range_of_λ_among_the_hybrids_as_percent_of_its_mean": 17}, "atoms_in_HSE06": {"orbital_that_takes_the_carrier": "By Löwdin's projections at x = 0.5 and one k-point, which can make like atoms differ, it has 68% on O6 (mostly p) and 14% on O8 (mostly p), and 4% on the half of the atoms that is furthest from the defect.", "bonds_and_near_distances_that_change_most_Å_from_+3_to_+2": ["Al4–O1 2.540 → 2.293", "O7–Al5 1.899 → 2.022", "Al6–O9 1.856 → 1.967", "O6–Al6 1.936 → 1.829", "Al5–O6 1.859 → 1.753", "O8–Al7 1.901 → 1.805"], "columns": "atom | place at x = 0, in Å from the defect's middle | move to x = 1, in Å | moments at x = 0 and 1, in μB | Bader charges likewise", "nearest_atoms": ["N1 | -0.06 -0.52 -0.44 | -0.04 -0.13 0.02 | 0.00 0.00 | 0.53 0.56", "O1 | 0.26 -1.46 0.21 | -0.18 -0.22 -0.04 | 0.02 0.00 | -0.56 -0.61", "O2 | -0.76 -0.90 -1.54 | -0.02 -0.01 -0.01 | 0.00 0.00 | -1.01 -0.99", "Al1 | 0.85 1.89 1.85 | 0.01 0.00 0.01 | 0.00 0.00 | 2.57 2.57", "Al2 | 0.89 1.80 -1.04 | 0.01 0.00 0.00 | 0.00 0.00 | 2.58 2.58", "Al3 | -1.82 0.38 1.43 | 0.00 0.00 0.00 | 0.00 0.00 | 2.57 2.57", "O3 | 1.54 0.36 -1.87 | -0.01 0.00 -0.01 | 0.00 0.00 | -1.63 -1.65", "O4 | 0.07 2.91 0.44 | 0.00 0.01 0.01 | 0.00 0.00 | -1.72 -1.72", "Al4 | -1.79 -2.44 -0.92 | 0.01 -0.02 0.00 | 0.00 0.00 | 2.58 2.58", "O5 | 1.55 -2.26 -1.86 | -0.01 0.00 -0.01 | 0.01 0.00 | -1.68 -1.69", "O6 | 2.69 -1.10 0.44 | -0.10 -0.01 0.02 | 0.72 0.00 | -1.05 -1.69", "Al5 | 3.20 0.46 1.31 | -0.04 -0.10 -0.08 | 0.01 0.00 | 2.59 2.59", "Al6 | 3.09 -2.35 -0.99 | -0.05 0.10 0.09 | 0.01 0.00 | 2.59 2.59", "O7 | 3.88 1.68 2.60 | -0.01 0.00 -0.01 | 0.00 0.00 | -1.73 -1.72", "O8 | 4.59 -2.32 0.43 | 0.08 -0.06 0.01 | 0.14 0.00 | -1.61 -1.72", "O9 | 3.90 -3.84 -1.74 | -0.02 0.02 0.01 | 0.00 0.00 | -1.72 -1.72", "Al7 | 5.54 -3.73 1.28 | 0.01 0.00 -0.01 | 0.01 0.00 | 2.59 2.59"]}, "curves_in_HSE06": {"columns": "x | Q in u½Å | the cell's energy in eV above its own minimum, of N_O–v_Al(+3) | of N_O–v_Al(+2). Brackets mark a point that the curve leaves out, as one charge's electrons are changing their state there or before it, and a dash one that wasn't obtained.", "points": ["-1.48 | -2.87 | 2.606 | 6.002", "-1.09 | -2.13 | 1.407 | 4.381", "-0.72 | -1.41 | 0.607 | 3.053", "-0.36 | -0.70 | 0.147 | 1.960", "0.00 | 0.00 | 0.000 | 1.100", "0.25 | 0.49 | 0.069 | 0.635", "0.50 | 0.97 | 0.268 | 0.289", "0.75 | 1.46 | 0.579 | 0.074", "1.00 | 1.95 | 0.948 | 0.000", "1.35 | 2.62 | (1.441) | 0.149", "1.69 | 3.30 | (1.987) | 0.610", "2.04 | 3.97 | – | 1.412", "2.39 | 4.66 | – | 2.615"]}, "host_crystal": {"primitive_cell_Å": ["-4.7596 0.0000 0.0000", "2.3798 -4.1219 0.0000", "-2.3798 1.3740 4.3321"], "supercell_matrix": [[-2, -3, -1], [0, 2, -1], [3, 0, -1]], "nearest_image_Å": 12.7, "means_over_directions_in_r²SCAN": {"optical_permittivity": 3.1, "static_permittivity": 10.1, "mean_longitudinal_optical_phonon_meV": 108}, "masses_of_one_band_and_valley_in_HSE06": {"electron": {"density_of_states": 0.38, "harmonic_mean": 0.38}, "hole": {"density_of_states": 2.1, "harmonic_mean": 0.9}}}, "notes_on_the_results": {"notes_with_values_in_HSE06_unless_they_name_another_method": ["N_O–v_Al(+3) is never the lowest charge (a negative U), by at least 0.37 eV: +4 and +2 are equal at 1.18 eV from the valence band's edge.", "The search for starts, in HSE06 or r²SCAN, met a state well under its own lowest N_O–v_Al(+3), at this charge or another, in which the host had rearranged further or another defect had formed. That state wasn't taken as a start.", "The search for starts, in HSE06 or r²SCAN, met a state well under its own lowest N_O–v_Al(+2), at this charge or another, in which the host had rearranged further or another defect had formed. That state wasn't taken as a start.", "In r²SCAN an atom ended over 0.25 Å from its start, so the values are for another structure than HSE06's."]}, "run_times": ["HSE06 relaxation and search for lower electronic states in our DFT code, 3 runs (189 atoms): 22 to 24 s each on one H100.", "HSE06 in our DFT code: both charges' relaxations, the points of both curves, and the searches for lower electronic states (189 atoms): 186 s on one H100.", "HSE06 relaxation of the perfect supercell, and band edges in the primitive cell, in our DFT code (190 atoms): 22 s on one H200.", "HSE06 electron–phonon couplings with the band edges in our DFT code (189 atoms): 113 s on one H100.", "DD-r²SCAN in our DFT code: both charges' relaxations, the points of both curves, and the searches for lower electronic states (189 atoms): 246 s on one H100.", "DD-r²SCAN relaxation of the perfect supercell, and band edges in the primitive cell, in our DFT code (190 atoms): 14 s on one H200.", "HISS in our DFT code: both charges' relaxations, the points of both curves, and the searches for lower electronic states (189 atoms): 212 s on one H100.", "HISS relaxation of the perfect supercell, and band edges in the primitive cell, in our DFT code (190 atoms): 28 s on one H200.", "r²SCAN in our DFT code: both charges' relaxations, the points of both curves, and the searches for lower electronic states (189 atoms): 668 s on 32 vCPUs (Intel Xeon 6975P-C).", "r²SCAN relaxation of the perfect supercell, and band edges in the primitive cell, in our DFT code (190 atoms): 12 s on 32 vCPUs (AMD EPYC)."]}